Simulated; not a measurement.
{"formula": "KHF2", "space_group": "I4/mcm", "property": "the electronic and static permittivities, Born charges and optical vibrations at Γ", "method": {"name": "the dielectric response, starting from the crystal as relaxed in LDA", "program": "our DFT code", "run_in": "LDA", "as_run": ["Our DFT code calculated the response to a field and the vibrations at Γ by perturbation theory in LDA, for the relaxed crystal."], "by_quantity": ["birefringence: LDA, of the electrons alone, at long wavelengths; in size", "refractive index: LDA, of the electrons alone, at long wavelengths"], "in_general": "Perturbation theory gives the electronic permittivity and, except in most magnets, the Born charges. Where it can't take the ground state's functional, another stands in. Harmonic vibrations give the ions' part. Against measurements, r²SCAN's electronic permittivity was typically 5% off (HSE06's 2%), at worst 31% high or 66% low, and the top frequency 3%. Across 120 crystals, r²SCAN's static permittivity was typically 4% off below 20, and 21% above. Our DFT code gives the electrons' response and force constants. A repeat uses VASP. Our own scripts take slopes where runs give only forces or Berry phases, impose symmetry and sum rules, find the modes, and apply Gonze and Lee's formulas."}, "notes": ["Our DFT code calculated the response to a field and the vibrations at Γ by perturbation theory in LDA, for the relaxed crystal."], "structure": {"cell": {"a": 5.461, "c": 6.513}, "sites": [["K", "4a", 0, 0, 0.25], ["H", "4d", 0, 0.5, 0], ["F", "8h", 0.1476, 0.6476, 0]], "relaxed_in": "LDA", "starting_structure": "a measured one from the Crystallography Open Database"}, "values": {"electronic_permittivity": 2.03, "static_permittivity": 5.4, "refractive_index": 1.424, "birefringence": 0.021, "lowest_optical_vibration_at_Γ_in_cm⁻¹": 104, "highest_vibration_at_Γ_without_the_longitudinal_shift_in_cm⁻¹": 1699, "highest_vibration_at_Γ_with_the_longitudinal_shift_in_cm⁻¹": 1979}, "notes_on_the_results": {"notes": ["Electronic permittivity ε∞, with the ions held: 2.05 in the plane of a and b and 1.99 along c, with a mean of 2.03. Well below the gap and above the vibrations, the mean gives a refractive index of 1.424, and the birefringence is 0.021, with the lower index for a field along c.", "Born charges in e, as means over directions: K +1.17, H +0.92 (principal values +0.34, +0.41 and +2.01), F −1.04 (principal values −1.49, −0.86 and −0.78).", "Static permittivity, with the ions free and the cell held: 5.88 in the plane of a and b and 4.45 along c, with a mean of 5.40. Of the 3.37 that the ions add to the mean, 1.32 comes from the vibration at 149 cm⁻¹ (kinetic energy 72% F and 27% K), 0.79 from that at 183 cm⁻¹ (50% K and 49% F) and 0.67 from that at 210 cm⁻¹ (75% F and 23% K). The polar vibrations' mean frequency, weighted by what each adds and taken over inverse squares, is 185 cm⁻¹.", "Optical vibrations at Γ, without the longitudinal shift, in cm⁻¹: 104 (×2), 133, 149* (×2), 152, 172, 173 (×2), 183*, 210* (×2), 233, 632, 642, 1171* (×2), 1182*, 1242, 1699* (×2). Those marked * are infrared-active. The lowest one's kinetic energy is 52% K and 48% F, and the highest one's 98% H. With the field that a long polar wave brings, the highest frequency in any direction is 1979 cm⁻¹."]}, "run_times": {"this_calculation": ["Our DFT code, LDA DFPT Γ-point phonons, permittivity and Born charges with their ground state (8 atoms, 5×5×5 k-mesh): 46 s on 4 vCPUs (Intel Xeon)."]}}